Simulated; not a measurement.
{"formula": "Ba2NpPuO6", "space_group": "C2/m", "property": "altermagnetism and spin splitting", "method": {"name": "r²SCAN+U (U = 1 eV on Np and 1 eV on Pu)", "program": "dft", "known_error": "Its classing of a given order agreed with a second analysis for all 137 antiferromagnets in our tests, so it is as sure as the calculated order and structure."}, "notes": ["The values leave out spin–orbit coupling.", "The remaining notes are on the crystal's structure and ground state.", "The moments on neptunium and plutonium are the spins alone, without the orbital moment, which opposes the spin and is usually as large or larger. The real moments on neptunium and plutonium, and their order, may be quite different, or they may vanish.", "An order of f orbitals can distort a crystal far more here than it really does.", "r²SCAN+U can choose the wrong magnetic order, or give one to a crystal that really has none."], "structure": {"cell": {"a": 10.746, "b": 6.198, "c": 6.266, "beta": 125.4}, "sites": [["Ba", "4i", 0.2512, 0, 0.7614], ["Np", "2a", 0, 0, 0], ["Pu", "2d", 0, 0.5, 0.5], ["O", "4i", 0.2501, 0, 0.3302], ["O", "8j", 0.0463, 0.2514, 0.7966]], "relaxed_in": "r²SCAN+U (U = 1 eV on Np and 1 eV on Pu)", "starting_structure": "a calculated one from the Alexandria database"}, "values": {"is_altermagnet": false, "largest_spin_moment_within_a_sphere_μB": 3.57}, "ground_state": {"method": "r²SCAN+U", "program": "dft", "energy_above_hull_meV_per_atom": 1, "magnetic_order": "antiferromagnetic"}, "notes_on_the_results": {"notes": ["In the calculated order, spins are parallel out to 4.38 Å, and opposed in all of the Np–Pu pairs at 4.41 Å and in 2/3 of the Np–Np pairs at 6.20 Å. The real crystal's pattern can be another.", "It isn't an altermagnet, since a translation takes one spin's atoms to the other's, which makes the two spins' bands the same at every k-point. None of the orders that were searched is one.", "The remaining notes are on the crystal's structure and ground state.", "The crystal's relaxation began in space group Fm-3m with 10 atoms in the primitive cell, and didn't keep that symmetry."]}}